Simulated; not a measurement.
{"formula": "RbHgAlF6", "space_group": "P312", "property": "refractive index and optical absorption", "method": {"name": "r²SCAN by independent particles, moved to HSE06's gap, without excitons, local fields, phonons or spin–orbit coupling", "program": "dft", "known_error": "In our tests on 54 crystals with direct gaps over 1.2 eV, it missed the refractive index measured below the gap by 3% on average, while Abbe numbers were about a quarter too high, and absorption near the edge was often only half the measured."}, "notes": ["If p, d or f levels of Hg form a band edge, spin–orbit coupling mixes them, which can brighten a weak or forbidden transition, though not one that parity forbids, and can shrink the spread between polarisations.", "The onsets rest on HSE06's gap, which is too narrow in such halides, and leave out excitons, which lower a real edge and so take back part of that error. In our tests on five, that gap lay from 1.5 eV under the measured edge of absorption to 0.3 above it.", "The remaining notes are on the crystal's structure and ground state.", "The gap of a halide in r²SCAN is typically 25 to 35% too narrow, by our tests.", "With spin–orbit coupling a gap in r²SCAN is usually too narrow, so it needn't be nearer the real one than the gap without."], "caution": "Some of these results are doubtful; see the notes after them.", "values": {"refractive_index_at_long_wavelengths": 1.43, "electronic_permittivity": 2.06, "refractive_index_at_589_nm": 1.44, "refractive_index_at_589_nm_by_polarisation": {"across c": 1.46, "along c": 1.42}, "birefringence_at_long_wavelengths": 0.037, "birefringence_at_589_nm": 0.04, "abbe_number": 62, "onset_of_direct_absorption_at_1_per_μm_eV": 5.71, "onset_above_band_gap_eV": 0.43, "onset_of_direct_absorption_at_10_per_μm_eV": 6.68, "direct_absorption_at_589_nm_per_μm": 0, "efficiency_of_an_ideal_solar_cell_0.5_μm_thick_by_direct_absorption_percent": 0.0}, "structure": {"cell": {"a": 5.632, "c": 5.752}, "sites": [["Rb", "1a", 0, 0, 0], ["Hg", "1d", "1/3", "2/3", 0.5], ["Al", "1f", "2/3", "1/3", 0.5], ["F", "6l", 0.4086, 0.0633, 0.6815]], "relaxed_in": "r²SCAN", "starting_structure": "a calculated one from the Alexandria database"}, "ground_state": {"method": "r²SCAN", "program": "dft", "energy_above_hull_meV_per_atom": 38, "magnetic_order": "none"}, "notes_on_the_results": {"notes": ["Every transition is moved up by 1.41 eV, which makes the least direct gap 5.28 eV, as in HSE06. That is also its band gap.", "The transition across r²SCAN's least direct gap, at Γ, is weak: its Kane energy 2|p|²/m is 0.09 eV, as a mean over polarisations (0.14 across c and 0.00 along c). That is summed over the 2 transitions within about 0.03 eV of the lowest. The first transition at that point whose mean Kane energy is 1 eV or more lies 1.25 eV higher.", "Direct absorption that is under 1 per μm, but can still matter in a thick piece, begins at the least direct gap of 5.28 eV.", "Some polarisation reaches 1 per μm at 5.60 eV, but from 6.06 to 6.24 eV none does, and only at 6.38 eV do they all. By axis, it is first reached at 5.60 eV across c and 6.38 eV along c. In between, the strongest absorption falls back to 0.93 per μm, at 6.17 eV.", "Up to 12 eV, the mean ε₂, smoothed by 0.1 eV, has peaks of 1.6 at 7.2 eV, 0.69 at 8.5 eV, 0.53 at 9.3 eV and 0.51 at 10.1 eV.", "Spin–orbit coupling, which is left out, narrows the least direct gap by 0.16 eV, and may move the onsets by as much.", "A weaker band lies below the main absorption, and the onset at 1 per μm may be either's."]}, "run_times": {"this_property": ["HSE06 single point (9 atoms, 4×4×4 k-mesh): 19 s on 16 vCPUs (Intel Xeon).", "r²SCAN single point with independent-particle optics (9 atoms, 5×5×5 k-mesh, 70 bands, k·p interpolation between the k-points): 39 s on 4 vCPUs (Intel Xeon).", "r²SCAN single point with independent-particle optics (9 atoms, 5×5×5 k-mesh, 1 k-point for the optics, 18 empty bands): 11 s on 4 vCPUs (Intel Xeon).", "Together these used 8.4 vCPU-minutes."]}}